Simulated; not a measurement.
{"formula": "ScPt2", "space_group": "C2/m", "property": "optical response and colour of a metal", "method": {"name": "r²SCAN", "program": "dft", "known_error": "In our tests on 21 metals, its reflectance near 633 nm missed the measured one by 4 percentage points in the median, but by 19 to 28 in copper, TiN and AuAl₂, and in an earlier test by 38 in VN."}, "notes": ["The spectrum is that of independent particles, without local fields or spin–orbit coupling. The free electrons' damping isn't calculated, but taken as 0.1 eV. The transitions between bands are smeared by 0.1 eV, and their lifetimes, which would smooth peaks and dips, are left out.", "A reflectance is a flat surface's at normal incidence, and the colour is that of its mirror reflection in daylight. They and ε are means over polarisations. The film is free-standing and has that mean ε, and the sunlight is AM1.5G. The sphere is far smaller than the wavelength, and a value for a range is a mean over photon energy. The dip is the lowest clear local minimum from 390 to 750 nm, and its place is only rough.", "The lowest plasmon is taken as the first energy at which ε₁ rises through zero with an ε₂ under 2, or under 5 if that zero is sharp. The strongest peak of energy loss can lie far higher. Over 8 eV ε₁ often grazes zero, so the plasmon can be many eV wide, and another zero could have counted. Its energy hasn't been tested against measurement."], "values": {"unscreened_plasma_energy_of_free_electrons_eV": 4.17, "least_unscreened_plasma_energy_over_polarisations_eV": 3.78, "polarisation_of_plasmon_and_onset": "in the direction in which the crystal conducts best", "lowest_plasmon_eV": 11.93, "interband_onset_eV": null, "reflectance_percent": {"450 nm": 49, "550 nm": 51, "633 nm": 53, "650 nm": 53}, "permittivity_at_633_nm": {"ε1": 3.7, "ε2": 22}, "dip_in_reflectance": {"wavelength_nm": 400, "reflectance_percent": 47}, "interband_ε2": {"0.5 eV": 21, "0.75 eV": 29, "1 eV": 31, "1.25 eV": 29, "1.5 eV": 28, "2 eV": 22, "3 eV": 16, "5 eV": 10}, "colour_CIELAB": {"L*": 77, "a*": 1, "b*": 3, "C*": 3}, "sunlight_absorbed_by_an_opaque_piece_percent": 45, "daylight_through_a_10_nm_film_percent": 22, "width_of_hyperbolic_range_eV": 0.0, "absorption_of_a_small_sphere_in_water_um2_per_um3": {"400 to 700 nm": 12, "700 to 1350 nm": 4.6}, "mean_interband_ε2_from_800_to_2500_nm": 29}, "structure": {"cell": {"a": 8.987, "b": 4.08, "c": 5.584, "beta": 105.59}, "sites": [["Sc", "4i", 0.3539, 0, 0.1971], ["Pt", "2a", 0, 0, 0], ["Pt", "2c", 0, 0, 0.5], ["Pt", "4i", 0.3239, 0, 0.6848]], "relaxed_in": "r²SCAN", "starting_structure": "a calculated one from the Alexandria database"}, "ground_state": {"method": "r²SCAN", "program": "dft", "energy_above_hull_meV_per_atom": 38, "magnetic_order": "none"}, "notes_on_the_results": {"notes": ["The free electrons' plasma energy is 4.17 eV (4.6 at 34° from a, 4.1 along b and 3.8 at 50° from c). The plasmon is given for light polarised in the direction in which the crystal conducts best. That polarisation's ε₁ first rises through zero at 1.05 eV, but with an ε₂ of 26 that is too damped to count as a plasmon. The lowest zero that is sharp, or has little loss, is the plasmon at 11.93 eV.", "Up to 8 eV, the mean ε₂ of the transitions between bands has a local peak of 35 at 0.9 eV. For light polarised in the direction in which the crystal conducts best, the ε₂ of the transitions between bands is already over 1 at 0.3 eV, the lowest energy that is looked at, so no onset is given. A clear window, in which it stays under 1 just above the plasmon, is looked for only where the plasmon lies under 5 eV.", "At 633 nm, depending on the polarisation, the reflectance runs from 49 to 56%, a contrast of 7 points.", "The absorption of a small sphere of it in water has no strong, clear peak between 0.5 and 5 eV, but rises to 51 μm² per μm³ by 5 eV. The sphere's plasmon needs ε₁ near −3.5 and a small ε₂.", "From 3.57 eV to 4.25 eV, ε₁ is negative for one polarisation and positive for another, and that is the widest of several such stretches. But to count as hyperbolic it has to be larger in size than ε₂ in both, and no such range is 0.05 eV wide. Within that stretch it comes nearest at 3.86 eV, where ε is −2.3 + 14i perpendicular to the ab plane and 2.5 + 16i along a.", "The remaining notes are on the crystal's structure and ground state.", "The crystal lies 38 meV per atom above another structure of this formula, one from Alexandria in space group I4_1/amd."]}, "run_times": {"this_property": ["r²SCAN single point with independent-particle optics (6 atoms, 648 k-points, 324-point k-mesh for the optics, 108 bands, k·p interpolation between the k-points): 2.2 min on 4 vCPUs (Intel Xeon)."]}}